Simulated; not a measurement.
{"formula": "CdSnAs2", "space_group": "I-42d", "property": "point defect", "of": {"defect": "Al on Sn's site"}, "method": {"name": "HSE06 supercell at one k-point, with the atoms relaxed from where r²SCAN+rVV10 left them after a search in PBEsol, and corrected for its size, with r²SCAN+rVV10's changes of energy in a larger supercell of 96 atoms", "program": "VASP 6.6.1, with our DFT code for the band gap and the permittivities, and pydefect 0.10.1 for the correction", "known_error": "Only two deep acceptors' levels were checked, which were 0.06 and 0.13 eV deeper than measured; those tests had no larger supercell, no relaxation in the hybrid and no host whose gap r²SCAN closes."}, "notes": ["Charges from +1 to −1 were calculated, in a supercell of 48 atoms whose images lie 11.4 Å apart. There, at one mean-value k-point, away from Γ, VASP relaxed ten defect structures with PBEsol, and then, with r²SCAN+rVV10, the best at each charge that the defect held. A relaxation stops, often at its first step in the second functional, once it is predicted to gain under 4 meV more in the first or 8 meV in the second, and that gain is counted. One that runs out of steps may have up to 50 meV left. The size correction (after Kumagai and Oba) uses a static permittivity of 15.5 to 17.0 by axis, from our DFT code's perturbation theory with r²SCAN. That functional gives this crystal next to no gap, so the permittivity is a rough one, from a coarse k-mesh that avoids the points of high symmetry.", "A shallow level's depth isn't the hybrid's own, since the model takes its mass and permittivity from the study in r²SCAN.", "The values leave out spin–orbit coupling."], "caution": "Some of these results are doubtful; see the notes after them.", "structure": {"cell": {"a": 6.116, "c": 11.964}, "sites": [["Cd", "4a", 0, 0, 0], ["Sn", "4b", 0, 0, 0.5], ["As", "8d", 0.2541, 0.25, 0.125]], "relaxed_in": "r²SCAN+rVV10", "starting_structure": "a calculated one from the Materials Project"}, "values": {"host_band_gap_eV": 0.28, "stable_charges": [0, -1], "transition_levels": [{"charges": "0/-1", "above_valence_band_eV": 0.02, "below_conduction_band_eV": 0.26, "kind": "shallow acceptor"}]}, "ground_state": {"method": "r²SCAN+rVV10", "program": "our DFT code", "energy_above_hull_meV_per_atom": 0, "magnetic_order": "none"}, "notes_on_the_results": {"notes": ["VASP then relaxed the perfect cell and three of the defect's structures in HSE06, on the same lattice but without dispersion forces. The perfect cell's atoms moved by up to 0.01 Å, which gained 0.01 eV, and the defect's structures were given the same moves beforehand. The valence-band top is the perfect cell's highest level, moved by r²SCAN's step from its k-point to the true top. The gap of 0.28 eV is HSE06's by our DFT code on r²SCAN's structure, plus the 0.01 eV by which relaxing widened it at the cell's k-point.", "With r²SCAN+rVV10, VASP also relaxed the states that are stable or nearly so in a larger supercell, of 96 atoms whose images lie 14.3 Å apart, and corrected them likewise. That changed their energies by −0.01 eV at −1. HSE06 wasn't run in that cell, and its energies at those charges are given the same changes.", "As the Fermi level rises through the gap, the defect's charge goes from 0 to −1. (0/−1) is shallow: no deeper state of its hole was found, and a hydrogen-like model with a calculated band mass of 0.38 free-electron masses binds it by roughly 0.02 eV. No positive state was found to be stable in the gap (though the crossing (+1/−1) lies only 0.20 eV inside the valence band).", "Counting from the valence-band top, the study from r²SCAN+rVV10's energies, in HSE06's gap of 0.27 eV on r²SCAN's structure, has (0/−1) shallow, about 0.02 eV from the valence-band top by a hydrogen-like model.", "At a charge of −1, it has 4 As at 2.45 Å, where Sn had 4 As at 2.61 Å.", "At a charge of +1 it can rearrange, but the best such structure that was found misses being stable by 0.42 eV where it comes nearest: it has 4 As at 2.39 to 2.48 Å, where Sn had 4 As at 2.61 Å, and lies 0.4 Å off the site, and 2 As atoms have moved 0.9 Å off their sites, and two As have formed a bond of 2.58 Å.", "In HSE06 some of the charge is in a band at a charge of 0, so that state is left out.", "The defect's own relaxation in HSE06 gained 0.01 eV at +1 and 0.00 eV at −1.", "These further numbers aren't settled. A state at a charge of 0 isn't counted, since some of the charge is in a band. If it is counted, then by HSE06's own states, at +1, 0 and −1, (0/−1) lies 0.01 eV inside the valence band. The energy of so spread a hole depends on the cell. At its one k-point, the perfect crystal's highest filled level lies 0.25 eV below the valence-band top, and the hole gains up to 0.10 eV by exchange with itself.", "With so narrow a gap in r²SCAN the bands are far from parabolic, so the band mass is rough, and so is a shallow level's depth. Only the nearest neighbours are listed, so longer bonds may be left out.", "In r²SCAN+rVV10 the crystal's bands meet or nearly do, so its step to the valence-band top is rough.", "The remaining notes are on the crystal's structure and ground state.", "The ground state's bands, in r²SCAN+rVV10, touch or overlap only slightly, and that functional can close a real gap."]}, "run_times": {"this_property": ["Our DFT code, r²SCAN single point, 2 runs (8 atoms): 5 s (75 k-points) and 12 s (432 k-points) on 4 vCPUs (AMD EPYC).", "Our DFT code, r²SCAN single point with band energies, 2 runs (8 atoms, 200 k-points): 11 s (bands at 112 k-points) and 23 s (bands at 301 k-points) on 16 vCPUs (Intel Xeon).", "Our DFT code, r²SCAN single point with band energies, 3 runs (8 atoms): from 7 s (75 k-points, bands at 4 k-points) to 15 s (200 k-points, bands at 15 k-points) on 4 vCPUs (AMD EPYC), summing to 31 s.", "Our DFT code, HSE06 single point (8 atoms, 75 k-points): 20 s on 16 vCPUs (AMD EPYC).", "Our DFT code, HSE06 single point with band energies, 3 runs (8 atoms, 75 k-points, bands at 3 k-points): 41 to 86 s each on 16 vCPUs, summing to 3.5 min.", "Our DFT code, r²SCAN DFPT permittivity and Born charges with their ground state (8 atoms, 32 k-points): 4.8 min on 4 vCPUs (AMD EPYC).", "Our DFT code, r²SCAN DFPT Γ-point phonons with their ground state (8 atoms, 32 k-points): 13 min on 4 vCPUs (AMD EPYC).", "pydefect, finite-size charge corrections, 12 runs: 2 to 3 s each on 4 vCPUs (AMD EPYC), summing to 27 s.", "Its runs, timed or not, include those on the perfect crystal, and the semilocal search for the defect's structures."]}}